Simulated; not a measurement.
{"formula": "ScPtAu2", "space_group": "I4/mmm", "property": "optical response and colour of a metal", "method": {"name": "r²SCAN", "program": "dft", "known_error": "In our tests on 21 metals, its reflectance near 633 nm missed the measured one by 4 percentage points in the median, but by 19 to 28 in copper, TiN and AuAl₂, and in an earlier test by 38 in VN."}, "notes": ["The spectrum is that of independent particles, without local fields or spin–orbit coupling. The free electrons' damping isn't calculated, but taken as 0.1 eV. The transitions between bands are smeared by 0.1 eV, and their lifetimes, which would smooth peaks and dips, are left out.", "A reflectance is a flat surface's at normal incidence, and the colour is that of its mirror reflection in daylight. They and ε are means over polarisations. The film is free-standing and has that mean ε, and the sunlight is AM1.5G. The sphere is far smaller than the wavelength, and a value for a range is a mean over photon energy. The dip is the lowest clear local minimum from 390 to 750 nm, and its place is only rough.", "r²SCAN puts the filled d bands of Au too high, so any transitions from them begin too low, in a true metal by some tenths of an eV.", "The lowest plasmon is taken as the first energy at which ε₁ rises through zero with an ε₂ under 2, or under 5 if that zero is sharp."], "values": {"unscreened_plasma_energy_of_free_electrons_eV": 4.83, "least_unscreened_plasma_energy_over_polarisations_eV": 4.69, "polarisation_of_plasmon_and_onset": "none, as they are those of the mean ε", "lowest_plasmon_eV": null, "interband_onset_eV": null, "reflectance_percent": {"450 nm": 49, "550 nm": 54, "633 nm": 52, "650 nm": 51}, "permittivity_at_633_nm": {"ε1": 15, "ε2": 25}, "dip_in_reflectance": {"wavelength_nm": 460, "reflectance_percent": 49}, "interband_ε2": {"0.5 eV": 7.3, "0.75 eV": 8.1, "1 eV": 9.6, "1.25 eV": 11, "1.5 eV": 11, "2 eV": 25, "3 eV": 23, "5 eV": 9.2}, "colour_CIELAB": {"L*": 78, "a*": -2, "b*": 3, "C*": 4}, "sunlight_absorbed_by_an_opaque_piece_percent": 49, "daylight_through_a_10_nm_film_percent": 19, "width_of_hyperbolic_range_eV": 0.0, "absorption_of_a_small_sphere_in_water_um2_per_um3": {"400 to 700 nm": 9.5, "700 to 1350 nm": 5.7}, "mean_interband_ε2_from_800_to_2500_nm": 9.5}, "structure": {"cell": {"a": 3.969, "c": 8.67}, "sites": [["Sc", "2a", 0, 0, 0], ["Pt", "2b", 0, 0, 0.5], ["Au", "4d", 0, 0.5, 0.25]], "relaxed_in": "r²SCAN", "starting_structure": "a calculated one from the Alexandria database"}, "ground_state": {"method": "r²SCAN", "program": "dft", "energy_above_hull_meV_per_atom": 47, "magnetic_order": "none"}, "notes_on_the_results": {"notes": ["The free electrons' plasma energy is 4.83 eV (4.9 across c and 4.7 along c). The mean ε₁ first rises through zero at 1.00 eV, but with an ε₂ of 12 that is too damped to count as a plasmon. The mean ε has no plasmon up to 24 eV.", "Up to 8 eV, the mean ε₂ of the transitions between bands has local peaks of 25 at 2.1 eV and 23 at 3.1 eV. It is already over 1 at 0.3 eV, the lowest energy that is looked at, so no onset is given.", "At 633 nm, by axis, ε is 15 + 32i across c and 14 + 12i along c. Depending on the polarisation, it reflects 57% across c and 42% along c, a contrast of 15 points.", "Between 0.5 and 5 eV, a small sphere of it in water absorbs with its most prominent peak at 3.98 eV, where its cross-section for each volume is 40 μm² per μm³ and ε is −3.4 + 6.4i for the polarisation that absorbs most. By 5 eV that cross-section has risen further, to 57. The sphere's plasmon needs ε₁ near −3.5 and a small ε₂.", "From 3.23 eV to 3.68 eV, ε₁ is negative for one polarisation and positive for another, and that is the widest of several such stretches. But to count as hyperbolic it has to be larger in size than ε₂ in both, and no such range is 0.05 eV wide. Within that stretch it comes nearest at 3.48 eV, where ε is 1.5 + 17i across c and −9.7 + 22i along c."]}, "run_times": {"this_property": ["r²SCAN single point with independent-particle optics (4 atoms, 864 k-points, 66 bands, k·p interpolation between the k-points): 40 s on 4 vCPUs (AMD EPYC)."]}}